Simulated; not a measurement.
{"film": "amorphous In–Zn oxide (In:Zn = 1:1)", "defect": "an oxygen vacancy", "method": "Plane-wave PAW DFT in VASP 6.6.1, with the potentials In_d, Ga_d_GW, Zn, O and H, at 450 eV, in a periodic amorphous cell of about 72 metal atoms, made self-consistent at the one k-point (¼, ¼, ¼). Each run begins with a rough one in PBEsol, which in a charged cell gives a BRMIX warning, as it starts from neutral atoms. Every run is a single point at a structure that r²SCAN relaxed in our DFT code, in a cell that a learned potential had quenched. A defect's structure is a minimum from a search about one site. It needn't be the lowest there, nor its charge the stable one. The cell has one defect for about 100 O, and a uniform background cancels any charge. Its O are matched to the perfect film's by the least movement, which also names any vacant site, and a distance from the defect is from the nearest of that site and its H. r²SCAN and LAK are meta-GGAs, and HSE06 is a screened hybrid. A hyperfine coupling, as ESR or ENDOR sees it, is between the cell's one unpaired electron and a nucleus, with the atoms at rest, scalar relativity and no spin–orbit coupling. It has an isotropic (Fermi contact) part and a dipolar one, and its principal values include both. The core's polarisation is included for O, and left out for the metals. The nuclear g-factors are 5.586 for ¹H, −0.758 for ¹⁷O, 1.231 for ¹¹⁵In, 1.344 for ⁶⁹Ga and 0.350 for ⁶⁷Zn, from PySCF's table. An atom's spin is that within its own sphere, so the atoms' spins add up to less than one, and H's small sphere holds only about 37% of a neutral H atom's. The spread is the share of the atoms over which the spin lies, by the participation ratio of their spins' sizes. The pattern's standard deviation is that in field of all the ESR lines together, resolved splittings included, from the couplings of all the cell's In, Ga and H, taken as those isotopes, over all directions, at a g of 2 and in a much greater field. It isn't one line's width, and where one nucleus gives most of it, ESR may see separate lines. In, Ga and Zn count as bonded to O within 2.65, 2.35 and 2.5 Å, and to H within 2.45, 2.2 and 2.25, and H to O within 1.3.", "film's_making": "The film is modelled by 7 cubic, periodic and stoichiometric cells of 162 atoms, with no surface and no hydrogen of their own. A learned potential cooled each from a melt, at 10 K/ps from 1,900 to 700 K, at no pressure. 5 more of this film's cells were dropped for beginning to crystallise. r²SCAN relaxed the cells to zero pressure, though a cube keeps a shear stress of about 1 GPa, and aged them: it put a vacancy (neutral, and +2) or a proton at each O, or a hydride beside each metal atom, relaxed, undid that and relaxed again, and kept any form that was over 0.04 eV lower with no O–O or metal–metal bond. A wider search can still find lower ones. A sputtered or ALD film isn't made so, and its structure may differ.", "known_errors": "Such a form is almost never the stable one, and many sites have none. Of about 2,100, 99% lay over the mean of the two neighbouring charges in HSE06, and a neutral H atom by 1.7 to 3.2 eV. In eight small radicals in r²SCAN, each element's largest principal values were on average within 3% of those of PySCF with all electrons. In another, whose spin lies in a p orbital of O, r²SCAN's isotropic part there was 50% too large, and HSE06's 4%. At a Zn with spin in its d shell, the core's term that is left out can exceed the isotropic coupling. In six defects' cells in r²SCAN, four k-points moved the largest isotropic coupling by at most 3%, though in three the gap closed, so a larger cell, which wasn't tried, might not hold the electron so. LAK's and HSE06's values are at r²SCAN's structure, and would differ at their own. No second code has repeated a film.", "lab_check": "Against the largest principal values at ten nuclei, of interstitial Zn in ZnSe, H in CaF₂, muonium in MgO and the radicals ZnH, GaO and InO, HSE06's median miss was 5%, with eight within 30%, which passes our bars of 15% and three quarters. r²SCAN's was 5%, and LAK's 6%. But the only Ga and In among them, in GaO and InO, were 46 and 68% too small in HSE06, 30 and 44% in r²SCAN, and 10 and 12% in LAK. We found no measured coupling of a vacancy, or in a film.", "series": "Hyperfine couplings: oxygen vacancies in amorphous In–Zn oxide (In:Zn = 1:1)", "cell": {"name": "cell 1, site 87", "atoms_with_no_defect": "In36 Zn36 O90", "side_Å": 12.82, "film's_density_g/cm³": 6.32}, "charge": "+1", "metals_about_the_vacant_site_in_the_perfect_film": "In2Zn", "atoms_within_4_Å_of_the_defect_or_described_below,_by_their_numbers_in_this_cell,_xyz_in_Å": "the vacant site: 0.00 0.00 0.00; In 25: 1.05 -1.28 0.86; In 8: -1.66 -0.61 -0.95; Zn 69: -0.51 2.03 0.07; O 80: -0.22 -1.14 -2.36; O 149: -1.72 1.66 -1.38; O 127: -1.55 -2.30 0.59; O 108: 1.29 2.68 0.07; O 93: -1.21 2.03 1.81; O 144: 0.62 -0.53 2.89; O 125: 2.79 -0.14 1.27; O 102: 2.32 -2.32 -0.60; O 104: -3.37 0.12 0.20; Zn 67: 2.92 1.67 0.56; Zn 63: 0.89 0.13 -3.33; O 84: 2.45 0.88 -2.49; Zn 46: -3.10 1.28 1.70; O 79: 1.27 -3.21 1.73; In 3: -0.75 0.93 3.69; In 32: -0.52 -2.71 -3.75; In 27: -4.02 1.79 -1.40", "about_this_form": ["In r²SCAN this form's highest filled level lies over the conduction edge or within 0.6 eV of it, so in a larger cell the band may take its electrons."], "electrons": "one more than O²⁻, OH⁻, H⁻ and H₂ need", "spin's_spread": {"r²SCAN": 0.067, "LAK": 0.057, "HSE06": 0.051}, "atom_with_the_most_spin_in_its_sphere": {"r²SCAN": "In 25", "LAK": "In 25", "HSE06": "In 25"}, "nuclei,_which_are_any_H_and_the_atoms_with_the_most_spin_or_contact_density": [{"nucleus": "¹¹⁵In of atom 25", "neighbours": "O at 2.12, 2.13, 2.20 and 2.21 Å; nearest metal Zn at 3.02 Å", "from_the_defect_Å": 1.86, "in_the_perfect_film": "O at 1.99, 2.10, 2.11, 2.22 and 2.23 Å; nearest metal Zn at 3.03 Å", "moved_from_there_Å": 0.17, "spin_in_s,_p_and_d": {"r²SCAN": "0.096 0.067 0.002", "LAK": "0.107 0.077 0.000", "HSE06": "0.114 0.069 0.004"}, "isotropic_coupling_MHz": {"r²SCAN": 2938, "LAK": 3026, "HSE06": 3217}, "principal_values_MHz": {"r²SCAN": [2870, 2872, 3073], "LAK": [2948, 2951, 3177], "HSE06": [3141, 3143, 3365]}}, {"nucleus": "¹⁷O of atom 127", "neighbours_(and_how_many_O_each_metal_has)": "Zn at 2.06 Å (4 O), Zn at 2.15 Å (5 O), In at 2.18 Å (6 O), In at 2.28 Å (5 O)", "from_the_defect_Å": 2.84, "in_the_perfect_film": "Zn at 2.00 Å (4 O), Zn at 2.06 Å (5 O), In at 2.12 Å (6 O), In at 2.36 Å (6 O)", "moved_from_there_Å": 0.17, "spin_in_s,_p_and_d": {"r²SCAN": "0.008 0.065 0.000", "LAK": "0.009 0.070 0.000", "HSE06": "0.009 0.065 0.000"}, "isotropic_coupling_MHz": {"r²SCAN": -73, "LAK": -77, "HSE06": -79}, "principal_values_MHz": {"r²SCAN": [-60, -61, -97], "LAK": [-64, -65, -101], "HSE06": [-66, -67, -105]}}, {"nucleus": "¹¹⁵In of atom 8", "neighbours": "O at 2.09, 2.12, 2.19, 2.28 and 2.32 Å; nearest metal Zn at 2.91 Å", "from_the_defect_Å": 2.0, "in_the_perfect_film": "O at 2.05, 2.13, 2.14, 2.25, 2.36 and 2.41 Å; nearest metal Zn at 2.92 Å", "moved_from_there_Å": 0.07, "spin_in_s,_p_and_d": {"r²SCAN": "0.020 0.016 0.008", "LAK": "0.019 0.018 0.008", "HSE06": "0.024 0.018 0.008"}, "isotropic_coupling_MHz": {"r²SCAN": 599, "LAK": 529, "HSE06": 658}, "principal_values_MHz": {"r²SCAN": [573, 577, 648], "LAK": [499, 504, 584], "HSE06": [628, 632, 713]}}, {"nucleus": "¹⁷O of atom 80", "neighbours_(and_how_many_O_each_metal_has)": "Zn at 1.95 Å (4 O), In at 2.09 Å (5 O), In at 2.11 Å (5 O)", "from_the_defect_Å": 2.64, "in_the_perfect_film": "Zn at 1.93 Å (4 O), In at 2.04 Å (5 O), In at 2.13 Å (6 O)", "moved_from_there_Å": 0.19, "spin_in_s,_p_and_d": {"r²SCAN": "0.006 0.032 0.000", "LAK": "0.006 0.036 0.000", "HSE06": "0.006 0.030 0.000"}, "isotropic_coupling_MHz": {"r²SCAN": -50.7, "LAK": -52.0, "HSE06": -53.7}, "principal_values_MHz": {"r²SCAN": [-44.1, -44.8, -63.3], "LAK": [-45.2, -45.8, -65.0], "HSE06": [-47.0, -47.7, -66.5]}}, {"nucleus": "¹¹⁵In of atom 32", "neighbours": "O at 2.11, 2.14, 2.18, 2.23 and 2.32 Å; nearest metal Zn at 3.03 Å", "from_the_defect_Å": 4.65, "in_the_perfect_film": "O at 2.04, 2.13, 2.18, 2.21 and 2.32 Å; nearest metal Zn at 2.99 Å", "moved_from_there_Å": 0.11, "spin_in_s,_p_and_d": {"r²SCAN": "0.005 0.003 0.000", "LAK": "0.005 0.003 0.000", "HSE06": "0.006 0.003 0.000"}, "isotropic_coupling_MHz": {"r²SCAN": 166, "LAK": 142, "HSE06": 157}, "principal_values_MHz": {"r²SCAN": [163, 163, 172], "LAK": [139, 139, 149], "HSE06": [154, 154, 164]}}, {"nucleus": "¹¹⁵In of atom 27", "neighbours": "O at 2.14, 2.16, 2.19, 2.30, 2.37 and 2.40 Å; nearest metal Zn at 3.27 Å", "from_the_defect_Å": 4.62, "in_the_perfect_film": "O at 2.15, 2.20, 2.21, 2.22, 2.36 and 2.39 Å; nearest metal In at 3.23 Å", "moved_from_there_Å": 0.03, "spin_in_s,_p_and_d": {"r²SCAN": "0.003 0.001 0.000", "LAK": "0.003 0.000 0.000", "HSE06": "0.003 0.001 0.000"}, "isotropic_coupling_MHz": {"r²SCAN": 95.5, "LAK": 70.5, "HSE06": 78.9}, "principal_values_MHz": {"r²SCAN": [94.7, 94.8, 97.1], "LAK": [69.6, 69.7, 72.1], "HSE06": [78.0, 78.1, 80.6]}}], "ESR_pattern's_standard_deviation_mT": {"whole": {"r²SCAN": 308.9, "LAK": 316.0, "HSE06": 337.8}, "without_the_nucleus_that_adds_most": {"r²SCAN": 66.5, "LAK": 57.9, "HSE06": 71.1}}, "run_times": ["r²SCAN single point with spin, and hyperfine couplings, in VASP (161 atoms): 2,172 s on 16 vCPUs (AMD EPYC).", "LAK single point with spin, and hyperfine couplings, in VASP (161 atoms): 2,659 s on 16 vCPUs (AMD EPYC).", "HSE06 single point with spin, and hyperfine couplings, in VASP (161 atoms): 4,004 s on 32 vCPUs (Intel Xeon)."]}